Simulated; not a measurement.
{"property": "binding energies and charge levels of a defect pair", "host": "crystalline InGaZnO₄, with Ga and Zn ordered in rows", "formula": "InGaZnO4", "space_group": "P2/m", "defect": "Zn on a site of Ga next to an interstitial H", "symbol": "Zn_Ga–H_i", "method": "The defects' values and the gaps are calculated by DFT, and not measured. The main ones are the hybrid HSE06's, with PBE0's and r²SCAN's beside them where those were obtained. The program is the DFT code, a plane-wave PAW code, at 420 eV, with one mean-value k-point in each supercell. In every functional the cell is held at r²SCAN's lattice, and the host's sites and the distances between them are r²SCAN's. At each charge r²SCAN relaxed many starts in the small cell (sites, bonds made or broken, spins and random moves), and the best of those in the main cell. HSE06 then relaxed the best few at the charges that might be stable, with further starts where a carrier might settle on one atom. PBE0, whose gap is wider, relaxed HSE06's lowest states again. Charged cells have Kumagai and Oba's correction (Phys. Rev. B 89, 195205), by our own code, with the static permittivity. Band edges are the perfect crystal's in the same functional, a hybrid's from a coarse mesh plus r²SCAN's change to a fine one, and they aren't shifted to the measured gap. As a check of the size, r²SCAN's lowest structures were relaxed again in the large cell. There is no spin–orbit coupling, dispersion term or vibrational energy. Each run's spin is collinear and fixed. Open shells with no net spin were tried only on dangling bonds in a covalent crystal, or where some moments had turned over by themselves. Holes on separate anions were mostly tried only with parallel spins, so their net spin is undecided.", "known_error": "Against 60 measured levels of pairs, most of them in Si and none a deep one in an oxide, this method's HSE06 missed by 0.09 eV on average and by at most 0.42, so close levels or spins may be in the wrong order, and 14 of the 60 came out metastable or at or beyond a band's edge. Against 18 measured binding energies HSE06 missed by 0.21 eV on average and by at most 0.74, nearly always binding too strongly. Other functionals' values weren't checked against measurements. Levels in wide-gap oxides and nitrides are probably less sure, since they move with the share of exact exchange. The large cell moved about 95% of r²SCAN's levels and bindings by 0.09 eV or less, though it tends to move a layered host's further. Searching 61 defects again, with three times the random moves, found a lower state in HSE06 for 5 of them, by 0.2 to 0.5 eV, and at 7 of 183 stable charges.", "definitions": "The two parts are nearest neighbours of their kinds of site, and an interstitial lies beside its partner or on an atom beside it. A binding energy is the separate parts' energy less the pair's, so it's positive where they attract. At a fixed charge the parts share it in the cheapest way that their counted states allow, which may leave a hole (h⁺) or an electron (e⁻) to the crystal. At a given Fermi level each has its own stable charge, and electrons come and go at that level. A neutral defect is the lowest of its neutral state and its charged ones with their carriers given to the crystal, at the band's edge or self-trapped. Each charge has the lowest sites, shape and spin that were found for it, so a level may join states on unlike sites. Levels are thermodynamic. Stable charges, structures and unlabelled values are HSE06's. A level at or just beyond an edge is of a localised state, and may lie inside the real gap, above all where HSE06's is too narrow. Another functional's values are for the same charges, from its own valence band, and may lie outside its own gap. They're left out where no such state was obtained in it, or its lowest isn't counted. A state isn't counted if a carrier has over 30% of its weight spread on the far half of the atoms, so shallow, hydrogen-like levels are missing, and such a donor or acceptor shows as charged across the gap. Nor is one in which the host breaks down at an extreme charge, by joining its anions with more holes than the parts bring or by further atoms leaving their sites, though most that have a milder charge's shape do count, as do most pairs with v_O at +2. Such states weren't searched in full. A state's energy is its cell's less the perfect cell's, with its electrons exchanged at the valence band's top and no reservoir for its atoms. Its nearest atoms are in Å from its middle. An atom's moment is the spin in its share of the cell, which can be a neighbour's dangling bond's. A small v is a vacancy.", "notes_with_values_in_HSE06_unless_they_name_another_method": [], "band_gap_eV": {"HSE06": 2.98, "PBE0": 3.68, "r2SCAN": 1.78}, "binding_energies": {"at_fixed_charge": [{"reaction": "Zn_Ga(0) + H_i(+1) → Zn_Ga–H_i(+1)", "binding_eV": {"HSE06": 0.12, "PBE0": 0.12}}, {"reaction": "Zn_Ga(-1) + H_i(+1) → Zn_Ga–H_i(0)", "binding_eV": {"HSE06": 0.61, "PBE0": 0.62, "r2SCAN": 0.6, "r2SCAN_in_the_large_cell": 0.62}}], "by_fermi_level_in_HSE06": [{"fermi_level": "the valence band's top", "reaction": "Zn_Ga(+1) + H_i(+1) + e⁻ → Zn_Ga–H_i(+1)", "binding_eV": {"HSE06": 0.07}}, {"fermi_level": "mid-gap", "reaction": "Zn_Ga(-1) + H_i(+1) → Zn_Ga–H_i(0)", "binding_eV": {"HSE06": 0.61}}, {"fermi_level": "the conduction band's bottom", "reaction": "Zn_Ga(-1) + H_i(+1) → Zn_Ga–H_i(0)", "binding_eV": {"HSE06": 0.61}}], "between_neutral_defects_in_HSE06": {"binding_eV": {"HSE06": 2.99}, "with_their_carriers_in_the_crystal": ["H_i(+1)"]}}, "stable_charges_in_HSE06": [1, 0], "charge_transition_levels": [{"transition": "(+1/0)", "above_valence_band_eV": {"HSE06": 0.12, "PBE0": 0.5}, "below_conduction_band_in_HSE06_eV": 2.86}], "parts_alone": {"Zn_Ga": {"stable_charges_in_HSE06": [1, 0, -1], "charge_transition_levels": [{"transition": "(+1/0)", "above_valence_band_eV": {"HSE06": 0.05, "PBE0": 0.43, "r2SCAN": -0.11}, "below_conduction_band_in_HSE06_eV": 2.93}, {"transition": "(0/-1)", "above_valence_band_eV": {"HSE06": 0.61, "PBE0": 1.0, "r2SCAN": 0.21, "r2SCAN_in_the_large_cell": 0.2}, "below_conduction_band_in_HSE06_eV": 2.37}]}, "H_i": {"stable_charges_in_HSE06": [1], "charge_transition_levels": []}}, "states": [{"method": "HSE06", "charge": 2, "stable_for_fermi_levels_eV": null, "net_spin_μB": 2, "structure": "One H lies between the sites, with 1 O at 0.96 Å. One Zn lies on a 5-fold site of Ga, with 5 O at 1.98 to 2.13 Å and 1 H at 2.27 Å. Those two atoms are 2.27 Å apart. Its largest moments, in μB, are 0.72 on O and 0.70 on O.", "energy_eV": {"HSE06": 449.823}, "of_which_Kumagai_Oba_correction_eV": 0.511}, {"method": "HSE06", "charge": 1, "stable_for_fermi_levels_eV": [0.0, 0.12], "net_spin_μB": 1, "structure": "One H lies between the sites, with 1 O at 0.96 Å. One Zn lies on a 5-fold site of Ga, with 5 O at 1.93 to 2.17 Å and 1 H at 2.23 Å. Those two atoms are 2.23 Å apart. Its largest moments, in μB, are 0.74 on O.", "energy_eV": {"HSE06": 449.646}, "of_which_Kumagai_Oba_correction_eV": 0.122, "nearest_atoms": ["H 0.84 0.56 0.48", "Zn -0.84 -0.56 -0.48", "O 0.87 0.54 -0.48", "O -0.78 -2.47 -0.78", "O -0.81 -0.42 1.54", "O -2.53 0.62 -0.66", "O 0.87 2.40 1.60", "O -0.76 -0.36 -2.64", "Zn 0.86 2.56 -0.42", "O 2.49 -0.40 1.60", "Zn 2.60 -0.50 -0.41", "In 0.85 0.52 2.78"], "next_state_found": {"method": "HSE06", "higher_by_eV": {"HSE06": 0.05}, "net_spin_μB": 1, "structure": "One Zn lies on a 5-fold site of Ga, with 5 O at 1.92 to 2.17 Å and 1 H at 2.31 Å. One H lies between the sites, with 1 O at 0.97 Å. Those two atoms are 2.31 Å apart. Its largest moments, in μB, are 0.73 on O."}}, {"method": "HSE06", "charge": 0, "stable_for_fermi_levels_eV": [0.12, 2.98], "net_spin_μB": 0, "structure": "One H lies between the sites, with 1 O at 0.97 Å. One Zn lies on a 5-fold site of Ga, with 5 O at 1.95 to 2.17 Å and 1 H at 2.09 Å. Those two atoms are 2.09 Å apart.", "energy_eV": {"HSE06": 449.768}, "of_which_Kumagai_Oba_correction_eV": 0, "nearest_atoms": ["H 0.79 0.46 0.51", "Zn -0.79 -0.46 -0.51", "O 1.02 0.58 -0.43", "O -0.58 -0.34 1.58", "O -0.60 -2.39 -0.73", "O -2.36 0.67 -0.73", "O -0.54 -0.31 -2.66", "Zn 1.04 2.59 -0.34", "Zn 2.76 -0.40 -0.34", "In 1.05 0.60 2.82", "O 1.07 2.49 1.67", "O 2.71 -0.33 1.67"], "next_state_found": {"method": "HSE06", "higher_by_eV": {"HSE06": 0.03}, "net_spin_μB": 0, "structure": "One H lies between the sites, with 1 O at 0.96 Å. One Zn lies on a 5-fold site of Ga, with 4 O at 1.94 to 2.00 Å. Those two atoms are 3.59 Å apart."}}], "search": {"charges_tried": [-2, -1, 0, 1, 2], "r2SCAN_relaxations_in_the_small_cell": 313, "r2SCAN_relaxations_in_the_main_cell": 27, "HSE06_relaxations": 14}, "host_crystal": {"lattice": "relaxed in r²SCAN", "primitive_cell_Å": ["6.6339 0.0247 0.0277", "-1.6478 2.8541 0.0000", "1.6985 0.9806 8.6079"], "atoms_Å": ["Ga 1.6543 2.8578 0.0470", "In 1.6927 2.8800 5.5759", "Ga 0.0327 1.9216 2.4968", "O 1.6350 2.8467 2.2002", "O 0.0520 1.9327 0.3436", "O 6.6606 1.9428 4.4664", "O 5.0066 0.9878 6.7130", "Zn 1.6929 0.9774 8.5639", "In 5.0097 2.8923 5.5897", "Zn 3.3403 1.9285 2.5878", "O 5.0529 2.9173 2.3209", "O 3.2680 1.8868 0.2505", "O 3.3670 1.9440 4.5695", "O 1.6662 0.9620 6.5822"], "static_permittivity_in_r2SCAN_xx_yy_zz": [9.2, 9.1, 17.2], "supercells": {"small": {"atoms": 84, "nearest_image_Å": 9.9}, "main": {"atoms": 168, "nearest_image_Å": 13.2, "matrix": [[-2, -3, 1], [0, 3, -1], [-1, -3, -1]], "k_point": [0.147, 0.187, -0.292]}, "large": {"atoms": 336, "nearest_image_Å": 17.3}}}, "run_times": ["search of many r²SCAN relaxations, four at a time, in the small cell, 8 runs (84 to 85 atoms): 863 to 1,902 s each on 16 vCPUs (AMD EPYC).", "r²SCAN relaxation, in the main cell, 28 runs: 60 to 293 s each on 8 vCPUs (AMD EPYC, Intel Xeon).", "HSE06 band edges, in the primitive cell (14 atoms): 20 s on 32 vCPUs (AMD EPYC).", "r²SCAN band edges, in the primitive cell, 2 runs (14 atoms): 8 to 75 s each on 32 vCPUs (AMD EPYC).", "HSE06 relaxation, in the main cell, 15 runs: 7 to 47 s each on one H100.", "r²SCAN relaxation, in the large cell: 64 s on 32 vCPUs (AMD EPYC).", "r²SCAN relaxation, in the large cell, 3 runs: 7 to 12 s each on one H100.", "PBE0 relaxation, in the main cell, 4 runs: 7 to 16 s each on one H100.", "PBE0 band edges, in the primitive cell (14 atoms): 19 s on 32 vCPUs (AMD EPYC)."]}